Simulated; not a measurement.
{"step": "NHN* → NH* + N*", "face": "ε-TaN(10-11)", "about": "Part of a network of reactions for the thermal atomic layer deposition of TaN on itself. The slab was cut from the crystal at rev-vdW-DF2's lattice (a = 5.210, c = 2.913 Å), and is 9.2 Å thick, with its lowest 58% of atoms held and N outermost. In rev-vdW-DF2 it had the lowest surface energy of 12 endings with the film's own formula, of 4 low-index faces that aren't polar, each in its smallest cell. In rev-vdW-DF2's tests of this slab with Cl, CO and an adatom, a finer k-mesh than the energies' moved an energy of adsorption by up to 0.02 eV (0.7%), a wider cell (where the site was the same) by 0.006 eV (0.3%), and more held layers by 0.03 eV (1.1%), where the percentages are of those energies' mean size. Vibrations are taken on a rigid slab, so by the reduced mass the stretch of a bond to one of its N, other than H's, can be a quarter or more too low. The film is taken to be this form of the crystal, though it may grow in another, or be amorphous.", "method": "Plane-wave PAW DFT in our DFT code. rev-vdW-DF2 made the structures and vibrations, from starts that learned potentials proposed, and r²SCAN+rVV10, optB88-vdW and RPBE are single points on those structures. optB88-vdW is close kin to rev-vdW-DF2, so their agreement shows little, and RPBE has no dispersion, so it binds large fragments too weakly. A star marks what is adsorbed. Each fragment is alone in its cell on a clean face, where a film that grows is crowded and rough. Energies are electronic, with no zero-point energy unless they say so. The slab is Ta48N48, with its lowest 56 atoms held, in a cell of 1.12 nm² by 25 Å, with a dipole correction. Its k-mesh is 2×2 shifted for structures and 3×3 shifted for energies, which are extrapolated from a Gaussian smearing of 0.2 eV. Each energy had a search for lower electronic states. rev-vdW-DF2's also tested for a magnet, and the other methods have spin only where it found one. Wavenumbers are with the slab held still, so by the reduced mass the stretch of a bond to one of its atoms is too low, by up to about half where that atom is much the lighter. Reactants and products are each at their lowest found, and apart, from runs that aren't among those timed here. Atoms count as bonded within 1.22 times the sum of their covalent radii plus 0.1 Å, and hollows of different stacking aren't told apart.", "search": "The learned potential PET-MAD began 18 scans and 40 guesses with the bonds half made, and refined the lowest, which it also tried at 24 other places. Another learned potential climbed from 32 copies of the lowest tops. DFT tried 2 of the lowest paths, and a lower one may exist. Moves between sites and conformers are taken to be faster than the step. One calculator jumped between all these structures, which is the likely cause of any warning on its trajectory's energy.", "known_errors": ["Against 15 barriers of small molecules on Ru, Rh, Ir and NiAl, derived from measurements (three are those of functionals that match molecular beams, one of them RPBE), the mean absolute error was 0.41 eV (46% of the mean size) in rev-vdW-DF2, 0.50 (55%) in r²SCAN+rVV10, 0.35 (39%) in optB88-vdW and 0.16 (18%) in RPBE. On average rev-vdW-DF2 put the 7 from the gas 0.56 eV (77%) too low, the 5 splittings on the surface 0.29 eV (31%) too low and the 3 recombinations 0.28 eV (22%) too high. In rev-vdW-DF2, 29 differences between them of over 0.2 eV (0.87 on average) were 58% off, and 86% had the right sign. So rev-vdW-DF2 missed our pass mark (0.2 eV and 25%, with differences under 50% off and 85% right in sign). RPBE met it. Trends between faces are barely tested. No measured case had a halogen, a precursor or a large ligand, or was on Mo or a silicide.", "A random 162 steps were searched again on PET-MAD alone, about three times as hard and from another seed. In rev-vdW-DF2 its top was over 0.1 eV lower (about 14% of a typical barrier) in 24, and that much higher in 11. Only 10 of the lower ones were converged saddles that lead to the products, and those were at most 0.5 eV lower.", "As a test of the program alone, VASP made r²SCAN+rVV10 single points on the same structures for 1099 steps of smaller fragments without spin. Its barriers differed from our DFT code's by a mean 0.004 eV (0.6% of their mean size), and by at most 0.03."], "outcome": "The top is a saddle that was converged on DFT's forces, with a negative curvature along its mode. DFT relaxations from its two sides gave the structures before and after it. Those could stop at 0.05 eV/Å, so either may be a shelf and no true minimum.", "top_above_the_reactants_eV": {"rev-vdW-DF2": 0.81, "r²SCAN+rVV10": 0.91, "optB88-vdW": 0.76, "RPBE": 0.82, "range": "0.15 eV, 18% of their mean size (0.15 eV without RPBE)"}, "reaction_energy_eV": {"rev-vdW-DF2": -1.6, "r²SCAN+rVV10": -1.65, "optB88-vdW": -1.76, "RPBE": -1.81, "range": "0.21 eV, 12% of their mean size (0.16 eV without RPBE)", "signs": "agree"}, "rates": {"about": "By transition-state theory, at kT/h over the highest in free energy of the top and the two sides, with no tunnelling, diffusion or count of equivalent paths. Where two fragments meet, a constant is per site, and is to be multiplied by both coverages. The adsorbate's atoms vibrate harmonically on a rigid slab, with imaginary modes and those under 50 cm⁻¹ raised to that, which understates the entropy of what is loosely bound.", "°C": [200, 300, 400], "forward": {"rev-vdW-DF2_zero_point_change_to_the_top_eV": -0.08, "rev-vdW-DF2_prefactor_over_the_top_at_300_°C_per_s": "1.3e+13", "log10_rate_constant_per_s": {"rev-vdW-DF2": [5.3, 6.7, 7.7], "r²SCAN+rVV10": [4.2, 5.9, 7.0], "optB88-vdW": [5.8, 7.2, 8.1], "RPBE": [5.2, 6.6, 7.6], "range": [1.6, 1.3, 1.1], "range_without_RPBE": [1.6, 1.3, 1.1]}}, "backward": {"rev-vdW-DF2_zero_point_change_to_the_top_eV": -0.01, "rev-vdW-DF2_prefactor_over_the_top_at_300_°C_per_s": "3.9e+12", "log10_rate_constant_per_s": {"rev-vdW-DF2": [-12.9, -8.4, -5.3], "r²SCAN+rVV10": [-14.5, -9.8, -6.4], "optB88-vdW": [-14.0, -9.4, -6.1], "RPBE": [-15.3, -10.4, -7.0], "range": [2.4, 2.0, 1.7], "range_without_RPBE": [1.6, 1.4, 1.1]}}}, "in_rev-vdW-DF2": {"apart": {"NHN*": "N to 3 Ta; N to 2 Ta", "NH*": "N to 3 Ta", "N*": "N to 3 Ta"}, "along_the_path": {"before": {"eV_against_the_top_on_the_structures_mesh": -0.79, "parting_N1–N2_Å": 1.44, "bonded": "N to 3 Ta; N to 2 Ta"}, "top": {"eV_against_the_top_on_the_structures_mesh": 0.0, "parting_N1–N2_Å": 2.0, "bonded": "N to 3 Ta; N to 2 Ta"}, "after": {"eV_against_the_top_on_the_structures_mesh": -0.51, "parting_N1–N2_Å": 2.55, "bonded": "N to 3 Ta; N to 2 Ta"}}, "at_the_top": {"bonds_to_the_slab_Å": {"N1–Ta(s)": [2.05, 2.07, 2.39], "N2–Ta(s)": [2.05, 2.13]}, "own_bonds_Å": {"N2–H3": 1.02}, "bader_charge_e": -1.79, "bader_charges_e": {"N1": -1.06, "N2": -1.12, "H3": 0.4}, "work_function_eV": {"clean": 4.28, "with_it": 4.29}, "d_band_centre_of_the_bonded_atoms_when_clean_eV": 0.9, "largest_move_of_a_slab_atom_Å": 0.17, "wavenumbers_cm-1": "447i 270 301 430 534 584 643 753 3418", "structure_Å": "N1 0.00 0.00 0.26; N2 1.11 1.63 0.58; H3 1.58 1.43 1.46; Ta(s) 1.81 0.62 -1.16; Ta(s) -1.66 0.58 -0.83; Ta(s) 0.54 -1.83 -0.48; Ta(s) 0.53 3.27 -0.50"}}, "run_times": ["a search for a fragment's poses with the learned potential PET-MAD (99 atoms): 195 s on 16 vCPUs (AMD EPYC).", "a search for a step's saddles with the learned potential PET-MAD (99 atoms): 472 s on 16 vCPUs (AMD EPYC).", "rev-vdW-DF2 search for a saddle and its ends in our DFT code, with the learned potential PET-MAD choosing the steps (99 atoms): 1,178 s on 16 vCPUs (AMD EPYC).", "rev-vdW-DF2 relaxation of a slab in our DFT code (96 atoms): 72 s on 16 vCPUs (AMD EPYC).", "rev-vdW-DF2 single point on a slab in our DFT code, with a search for lower electronic states, 3 runs (96 to 99 atoms): 51 to 1,028 s each on 16 vCPUs (Intel Xeon).", "r²SCAN+rVV10 single point on a slab in our DFT code, with a search for lower electronic states, 2 runs (96 to 99 atoms): 275 to 514 s each on 16 vCPUs (AMD EPYC, Intel Xeon).", "optB88-vdW single point on a slab in our DFT code, with a search for lower electronic states, 2 runs (96 to 99 atoms): 78 to 97 s each on 16 vCPUs (AMD EPYC).", "RPBE single point on a slab in our DFT code, with a search for lower electronic states, 2 runs (96 to 99 atoms): 97 to 153 s each on 16 vCPUs (AMD EPYC, Intel Xeon).", "searches for saddles and their ends with a learned potential, and not DFT (99 atoms): 10 s on one shared H100.", "rev-vdW-DF2 force constants of an adsorbate by finite differences in our DFT code (99 atoms): 741 s on 16 vCPUs (Intel Xeon)."]}